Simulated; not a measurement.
{"formula": "Zr2Pd5Pt5", "space_group": "C2/m", "property": "plasma frequency and Fermi velocity", "method": {"name": "r²SCAN", "program": "The DFT code and BoltzTraP2 26.3.1", "known_error": "In our tests on 28 metals, its plasma frequencies missed the measured ones by 13% in the median and were mostly too high, most of all in the magnets Fe and FeSn, at 1.7 and 2.6 times the measured."}, "notes": ["BoltzTraP2 interpolated the bands from 5931 irreducible k-points. The sums over the Fermi surface are at 300 K, without spin–orbit coupling. The plasma frequency is Drude's, unscreened. All electrons are taken to have one mean free path λ, which isn't calculated. Correlations that make electrons heavier are left out."], "values": {"plasma_frequency_eV": 3.27, "rms_fermi_velocity_1e5_m_per_s": 3.32, "resistivity_times_mean_free_path_1e-16_ohm_m2": 17.4, "lowest_plasma_frequency_eV": 3.02, "highest_plasma_frequency_eV": 3.54, "resistivity_times_mean_free_path_along_best_axis_1e-16_ohm_m2": 15.9, "resistivity_times_mean_free_path_along_worst_axis_1e-16_ohm_m2": 19.4}, "structure": {"cell": {"a": 11.887, "b": 3.966, "c": 8.944, "beta": 115.59}, "sites": [["Zr", "4i", 0.0841, 0, 0.7527], ["Pd", "2a", 0, 0, 0], ["Pd", "4i", 0.168, 0, 0.5007], ["Pd", "4i", 0.2531, 0, 0.2528], ["Pt", "2d", 0, 0.5, 0.5], ["Pt", "4i", 0.334, 0, 0.996], ["Pt", "4i", 0.4177, 0, 0.7473]], "relaxed_in": "r²SCAN", "starting_structure": "a calculated one from the Alexandria database"}, "ground_state": {"method": "r²SCAN", "program": "dft", "energy_above_hull_meV_per_atom": 18, "magnetic_order": "none"}, "notes_on_the_results": {"notes": ["The plasma frequency is 3.54 eV at 11° from the normal to the ab plane, 3.23 along b and 3.02 at 11° from a, with a root mean square of 3.27. On their own k-mesh, these sums have 0.59 states per eV and atom at the Fermi level.", "The resistivity times λ is 15.9 × 10⁻¹⁶ Ω m² at 11° from the normal to the ab plane, 17.2 along b and 19.4 at 11° from a, with a harmonic mean of 17.4."]}, "run_times": {"this_property": ["r²SCAN single point with band energies, 17 runs (12 atoms, 240 k-points): from 17 s (bands at 125 k-points) to 50 s (bands at 320 k-points) on 16 vCPUs, summing to 9.3 min.", "BoltzTraP2, band interpolation and Boltzmann transport, 4 runs (12 atoms, 8 bands): from 3 s (125 irreducible k-points) to 24 s (2,235 irreducible k-points) on 4 vCPUs (AMD EPYC), summing to 37 s.", "BoltzTraP2, band interpolation and Boltzmann transport (12 atoms, 8 bands, 5,931 irreducible k-points): 93 s on 32 vCPUs (Intel Xeon).", "Together these used 3.4 vCPU-hours."]}}